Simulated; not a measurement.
{"formula": "C7H12ClCuN5O6", "space_group": "P-1", "property": "effective masses", "method": {"name": "r²SCAN+rVV10 without spin–orbit coupling or phonons, as the bare bands' conductivity masses, averaged over each edge's carriers at 300 K", "program": "The DFT code and BoltzTraP2 26.3.1"}, "notes": ["A carrier's mass is the harmonic mean over directions.", "The distance to the next band is the least at one k-point, among the states within 0.1 eV of the edge.", "A density-of-states mass is that of one band with both spins which would hold as many carriers.", "The moments are held in their order, which a real crystal may have lost at 300 K. Another order, even of nearly the same energy, can halve or double a heavy mass.", "Values are capped at 50 mₑ. A heavier mass is only rough, and the interpolation's noise can make it far too light.", "Coordinates of k are in the reciprocal axes of the conventional cell.", "The remaining notes are on the crystal's structure and ground state.", "r²SCAN binds monovalent Cu in oxides too weakly against divalent Cu and the metal, by about 0.1 eV for each Cu atom in our test against measurement. So it makes Cu₂O unstable against CuO and Cu, though the real one is stable. r²SCAN binds monovalent Cu in halides too weakly against divalent Cu and the metal, by 0.3 to 0.5 eV for each Cu atom in our tests against measurement. So it makes the real CuCl, CuBr and CuI unstable, and halides with less Cu too stable.", "Without a U, the gap in r²SCAN+rVV10 of a compound with moments on an open d shell can be several times too narrow.", "r²SCAN+rVV10 can choose the wrong magnetic order, or give one to a crystal that really has none."], "caution": "Some of these results are doubtful; see the notes after them.", "structure": {"cell": {"a": 6.747, "b": 9.129, "c": 11.068, "alpha": 107.41, "beta": 103.68, "gamma": 102.75}, "sites": [["Cu", "2i", 0.2031, 0.1609, 0.231], ["C", "2i", 0.0311, 0.1834, 0.9339], ["C", "2i", 0.0283, 0.687, 0.4408], ["C", "2i", 0.0749, 0.2463, 0.4657], ["C", "2i", 0.1769, 0.345, 0.9466], ["C", "2i", 0.2189, 0.2888, 0.728], ["C", "2i", 0.2567, 0.1935, 0.5107], ["C", "2i", 0.5047, 0.1673, 0.6993], ["O", "2i", -0.0033, 0.938, 0.1672], ["O", "2i", 0.0495, 0.815, 0.9742], ["O", "2i", 0.1313, 0.7269, 0.7137], ["O", "2i", 0.3503, 0.133, 0.4362], ["O", "2i", 0.3736, 0.0727, 0.1222], ["O", "2i", 0.3813, 0.7059, 0.9445], ["N", "2i", 0.024, 0.2346, 0.3378], ["N", "2i", 0.0475, 0.3318, 0.6876], ["N", "2i", 0.1953, 0.639, 0.4781], ["N", "2i", 0.3038, 0.3228, 0.8586], ["N", "2i", 0.3194, 0.214, 0.6451], ["H", "2i", 0.0757, 0.4173, 0.9225], ["H", "2i", 0.2604, 0.6546, 0.5752], ["H", "2i", 0.2589, 0.5855, 0.4088], ["H", "2i", 0.2823, 0.4079, 0.0501], ["H", "2i", 0.2419, 0.7252, 0.9333], ["H", "2i", 0.2644, -0.0192, 0.0445], ["H", "2i", 0.3651, 0.6244, 0.86], ["H", "2i", 0.4342, 0.2909, 0.8945], ["H", "2i", 0.3603, 0.7248, 0.2337], ["H", "2i", 0.4611, 0.1467, 0.0917], ["H", "2i", 0.463, 0.0878, 0.7522], ["H", "2i", 0.4499, 0.8973, 0.3837], ["Cl", "2i", 0.4278, 0.4193, 0.2977]], "relaxed_in": "r²SCAN+rVV10", "starting_structure": "a measured one from the Crystallography Open Database"}, "values": {"electron_mass_mₑ": 41, "electron_masses_by_direction_mₑ": {"at 17° from [1−1−1]": 20, "at 22° from [111]": "over 50", "at 8° from [1−11]": "over 50"}, "electron_density_of_states_mass_mₑ": 8.4, "effective_density_of_conduction_states_at_300_K_per_cm3": 6.1e+20, "conduction_bottom_at": "Γ", "distance_to_the_next_conduction_band_of_its_spin_eV": 0.0, "distance_to_the_conduction_bottom_of_the_other_spin_eV": 0.24, "hole_mass_mₑ": 48, "hole_masses_by_direction_mₑ": {"at 9° from [1−1−1]": 22, "at 18° from [101]": "over 50", "at 15° from [110]": "over 50"}, "hole_density_of_states_mass_mₑ": 13, "effective_density_of_valence_states_at_300_K_per_cm3": 1.1e+21, "valence_top_at": "near k = (0.28, 0.21, −0.01)", "distance_to_the_next_valence_band_of_its_spin_eV": 0.0, "distance_to_the_valence_top_of_the_other_spin_eV": 0.22}, "ground_state": {"method": "r²SCAN+rVV10", "program": "dft", "energy_above_hull_meV_per_atom": 198, "magnetic_order": "ferromagnetic", "kind_of_order_is_decided_in_this_method": false}, "notes_on_the_results": {"notes": ["Electrons, whose edge lies at Γ: 20.0 mₑ at 17° from [1−1−1], 64 at 22° from [111] and 120 at 8° from [1−11], with a harmonic mean of 40.7. Their density-of-states mass, that of one band with both spins which would hold as many carriers as all their valleys do, is 8.37 mₑ. At the edge's own wavevector, the next band of its spin lies 0.08 eV higher. Among the states within 0.1 eV of the edge, that vertical distance falls to zero. The other spin's edge lies about 0.24 eV higher.", "Holes, whose edge lies at a point near k = (0.28, 0.21, −0.01): 22.5 mₑ at 9° from [1−1−1], 87 at 18° from [101] and 160 at 15° from [110], with a harmonic mean of 48.1. Their density-of-states mass, that of one band with both spins which would hold as many carriers as all their valleys do, is 12.7 mₑ. At the edge's own wavevector, the next band of its spin lies 0.06 eV lower. Among the states within 0.1 eV of the edge, that vertical distance falls to zero. The other spin's edge lies about 0.22 eV lower.", "HSE06 puts the conduction bottom at zone-boundary point k = (0.5, −0.5, 0), so the electrons' masses may differ from these.", "HSE06 puts the valence top at zone-boundary point k = (0.5, −0.5, 0), so the holes' masses may differ from these.", "The gap of these bands, 1.48 eV, is well under HSE06's, 3.24, but HSE06 can overstate the gaps of such compounds, so either may be the nearer.", "A check of the slopes at some points suggests that the interpolation makes the electrons about 8% too heavy.", "The remaining notes are on the crystal's structure and ground state.", "The magnetic order is undecided, since the lowest states are too close to rank with confidence."], "on_the_method": {"known_error": "We have no test on magnets or on crystals of molecules or on bands as narrow as its electrons' and holes', whose masses depend strongly on the functional, and whose real carriers often hop as small polarons."}}, "run_times": {"this_property": ["r²SCAN+rVV10 single point with band energies, 5 runs (64 atoms, 72 k-points, spin-polarised): from 43 s (bands at 1 k-point) to 4.1 min (bands at 320 k-points) on 16 vCPUs, summing to 11 min.", "BoltzTraP2, band interpolation and Boltzmann transport (64 atoms, 10 bands, 57 irreducible k-points): 6 s on 4 vCPUs (Intel Xeon).", "Together these used 3.0 vCPU-hours."]}}